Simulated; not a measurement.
{"formula": "TiW4Cr", "space_group": "C2/m", "property": "orbital make-up of the electronic states", "method": {"name": "r²SCAN, with Löwdin's projections of the states", "program": "our DFT code", "known_error": "In our tests on 61 crystals, our DFT code and VASP agreed within 0.05 eV on a centre and 1 point on a share nine times in ten, but another choice of orbitals often changes a share by 10 to 60% of itself, and typically moves a centre by 0.1 eV, or by 0.3 for an early metal's d and 0.7 for a metal's p."}, "notes": ["Our DFT code projects the states on free atoms' orbitals, made orthogonal by Löwdin's method, and our own script averages over energy, so counts and shares are approximate.", "A shell's centre is the mean energy of the middle 80% of its filled states, over all its element's atoms, and its marks are the means around their 10% and 90% points. Its count includes its share of the bonds, so a formally empty shell has one too.", "Energies are from the Fermi level, and states are counted down to −17 eV. A shell may have gaps between its marks, so its centre is a mean and needn't be a level. Weight in a distant band can pull a mark far out, and the centre too.", "Densities of states are of both spins, and are converged to about 5%, except beside narrow peaks and in dips. Those at the Fermi level are averaged over about 0.1 eV, so beside a steep edge they take in its tail.", "The rest of the states lies in shells that aren't named, such as most elements' outer s, or in no orbital, as between the atoms. Most metals' empty p shells aren't projected on, so their neighbours' counts and shares take in part of that weight.", "These states are calculated without spin–orbit coupling, which would split W 5d.", "The remaining notes are on the crystal's structure and ground state.", "r²SCAN puts the magnetic metals Cr, Fe and Co too low in energy beside many of their compounds, so one that has been made can seem unstable, most of all where that element is among its competing phases."], "values": {"filled_shells": {"Ti 3d": {"electrons_per_atom": 2.9, "centre_eV": -1.81, "lower_mark_eV": -4.3, "upper_mark_eV": -0.4}, "W 5d": {"electrons_per_atom": 5.0, "centre_eV": -2.6, "lower_mark_eV": -4.5, "upper_mark_eV": -0.9}, "Cr 3d": {"electrons_per_atom": 5.2, "centre_eV": -1.67, "lower_mark_eV": -3.9, "upper_mark_eV": -0.5}}, "states_at_the_fermi_level_per_eV_per_atom": 0.5, "mean_states_per_eV_per_atom_in_ranges_from_the_fermi_level": {"−1.5 to 0 eV": 1.13, "−0.3 to 0 eV": 0.64, "0 to 0.3 eV": 0.44, "0 to 1.5 eV": 0.58}, "shares_at_the_fermi_level_percent": {"W 5d": 41, "Ti 3d": 20, "Cr 3d": 20, "the rest": 19}, "states_at_the_fermi_level_per_eV_per_atom_of_its_element": {"Ti 3d": 0.61, "W 5d": 0.31, "Cr 3d": 0.6}}, "structure": {"cell": {"a": 9.368, "b": 4.399, "c": 5.393, "beta": 125.03}, "sites": [["Ti", "2a", 0, 0, 0], ["W", "4i", 0.3278, 0, 0.6615], ["W", "4i", 0.3387, 0, 0.1707], ["Cr", "2c", 0, 0, 0.5]], "relaxed_in": "r²SCAN", "starting_structure": "a calculated one from the Alexandria database"}, "ground_state": {"method": "r²SCAN", "program": "our DFT code", "energy_above_hull_meV_per_atom": 89, "magnetic_order": "none"}, "notes_on_the_results": {"notes": ["Within 1.5 eV of the Fermi level the density of states, per eV and atom and averaged over about 0.1 eV, is highest (1.56) at −1.30 eV. It stays above half of that from −2.83 to −0.28 eV, which reaches beyond those 1.5 eV. Within 1.5 eV of the Fermi level it is lowest (0.38) at +0.40 eV."]}, "run_times": {"this_property": ["Our DFT code, r²SCAN single point with density of states (6 atoms, 10×10×10 k-mesh, 19×19×19 k-mesh for the density of states): 44 s on 16 vCPUs (AMD EPYC)."]}}